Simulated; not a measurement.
{"formula": "KNdP4O12", "space_group": "C2/c", "property": "refractive index and optical absorption", "method": {"name": "r²SCAN by independent particles, moved to HSE06's gap, without excitons, local fields, phonons or spin–orbit coupling", "program": "our DFT code", "known_error": "We have no test with 4f electrons held in the core, and in our tests on 54 other crystals with direct gaps over 1.2 eV, it missed the refractive index measured below the gap by 3% on average."}, "notes": ["The 4f electrons of Nd are held in the core, so every transition from or to them is missing, and the real crystal can absorb light below these onsets.", "The onsets share the error of HSE06's gap. In our tests on 19 crystals other than halides to which it gave over 6 eV, HSE06 missed the measured gap, mostly an edge of absorption, by 0.65 eV on average, and was usually too narrow.", "The remaining notes are on the crystal's structure and ground state.", "Nd is calculated as trivalent, with its 4f electrons held in the core, so their moment and levels are left out. Its PAW file is pslibrary's, regenerated with an added f projector that was set by agreement with VASP.", "The gap in r²SCAN is usually too narrow, but the 4f levels that are left out, above all Pr's and Tb's, can really lie inside a wide gap, and make the real one narrower still."], "structure": {"cell": {"a": 7.905, "b": 12.461, "c": 10.651, "beta": 110.46}, "sites": [["K", "4e", 0, 0.1839, 0.25], ["Nd", "4e", 0, 0.88, 0.25], ["P", "8f", 0.0417, 0.3291, 0.0008], ["P", "8f", 0.2161, 0.4776, 0.441], ["O", "8f", 0.061, 0.245, 0.5953], ["O", "8f", 0.0702, 0.4272, 0.9151], ["O", "8f", 0.0907, 0.3743, 0.426], ["O", "8f", 0.1544, 0.0151, 0.4185], ["O", "8f", 0.2093, 0.298, 0.1127], ["O", "8f", 0.2185, 0.0243, 0.6733]], "relaxed_in": "r²SCAN", "starting_structure": "a measured one from the Crystallography Open Database"}, "values": {"refractive_index_at_long_wavelengths": 1.6, "electronic_permittivity": 2.56, "refractive_index_at_589_nm": 1.61, "refractive_index_at_589_nm_by_polarisation": {"along b": 1.6, "at 9° from a": 1.61, "nearly perpendicular to the ab plane": 1.63}, "birefringence_at_long_wavelengths": 0.028, "birefringence_at_589_nm": 0.029, "abbe_number": 78, "onset_of_direct_absorption_at_1_per_μm_eV": 7.96, "onset_above_band_gap_eV": 0.54, "onset_of_direct_absorption_at_10_per_μm_eV": 8.64, "direct_absorption_at_589_nm_per_μm": 0, "efficiency_of_an_ideal_solar_cell_0.5_μm_thick_by_direct_absorption_percent": 0.0}, "measured": ["Measured on KNdP4O12 (monoclinic, P21): refractive index 1.6."], "ground_state": {"method": "r²SCAN", "program": "our DFT code", "energy_above_hull_meV_per_atom": 0, "magnetic_order_without_4f_moments": "none"}, "notes_on_the_results": {"notes": ["Every transition is moved up by 1.16 eV, which makes the least direct gap 7.43 eV, as in HSE06. That is also its band gap.", "The transition across r²SCAN's least direct gap, at Γ, is forbidden or nearly so: its Kane energy 2|p|²/m is under 0.01 eV. The first transition at that point whose mean Kane energy is 1 eV or more lies 1.03 eV higher.", "Direct absorption that is under 1 per μm, but can still matter in a thick piece, begins at the least direct gap of 7.43 eV.", "Some polarisation reaches 1 per μm at 7.87 eV, and at 8.34 eV all of them do, a spread of 0.47 eV. The first polarisation lies at 32° from c and the last at 5° from a, 73° apart. In between, the strongest absorption falls back to 1.4 per μm, at 8.20 eV.", "Up to 14 eV, the mean ε₂, smoothed by 0.1 eV, has peaks of 2.9 at 10.3 eV and 3.1 at 11.7 eV."]}, "run_times": {"this_property": ["Our DFT code, HSE06 single point with band energies (36 atoms, 12 k-points, bands at 4 k-points): 3.4 min on 16 vCPUs (AMD EPYC).", "Our DFT code, r²SCAN single point with independent-particle optics (36 atoms, 45 k-points, 235 bands, k·p interpolation between the k-points): 52 s on 16 vCPUs (AMD EPYC).", "Our DFT code, r²SCAN single point with independent-particle optics (36 atoms, 45 k-points, 1 k-point for the optics, 83 empty bands): 27 s on 16 vCPUs (AMD EPYC).", "Together these used 75 vCPU-minutes."]}}